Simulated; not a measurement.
{"formula": "NaRu2(P2O7)2", "space_group": "P-1", "property": "electric field gradients and quadrupole couplings", "method": {"name": "r²SCAN", "program": "dft", "known_error": "In our tests on 74 crystals, none a known magnet or with a U, 83 quadrupole couplings lay typically 10% from the measured ones, but small ones can be far off, and in four salts with nearly degenerate d orbitals Fe's Mössbauer splittings were mostly 1.6 to 3 times too large."}, "notes": ["The gradients are for atoms at rest. Vzz is the tensor's principal value of largest size. A coupling is the size of eQVzz/h, for the isotope's tabulated quadrupole moment Q (Stone, IAEA, INDC(NDS)-0833, 2021). A site's number counts its element's sites in the structure's order.", "The gradients are those of the magnetic state, whose order, uneven filling of the orbitals or slight distortion can give a site a gradient or an asymmetry that the structure's symmetry forbids. Where it makes a site's atoms differ, the largest is given. An NQR line leaves out the hyperfine field of that order, which would split it.", "The remaining notes are on the crystal's structure and ground state.", "Without a U, r²SCAN can turn an insulating oxide or halide with moments into a metal.", "r²SCAN can give a metal moments that are too large, or that the real one lacks, and can choose the wrong order."], "caution": "Some of these results are doubtful; see the notes after them.", "values": {"sites": {"Na": {"Vzz_1e21_V_per_m2": -1.72, "asymmetry": 0.57, "Vzz_axis": "towards a neighbouring O", "isotope": "23Na", "quadrupole_coupling_size_MHz": 4.32, "highest_NQR_line_MHz": 2.27}, "Ru1": {"Vzz_1e21_V_per_m2": 13.5, "asymmetry": 0.94, "isotope": "101Ru", "quadrupole_coupling_size_MHz": 150, "highest_NQR_line_MHz": 40.0}, "Ru2": {"Vzz_1e21_V_per_m2": -13.3, "asymmetry": 0.54, "isotope": "101Ru", "quadrupole_coupling_size_MHz": 147, "highest_NQR_line_MHz": 42.1}, "P1": {"Vzz_1e21_V_per_m2": 4.42, "asymmetry": 0.36}, "P2": {"Vzz_1e21_V_per_m2": 5.17, "asymmetry": 0.13}, "O1": {"Vzz_1e21_V_per_m2": 11.5, "asymmetry": 0.25, "isotope": "17O", "quadrupole_coupling_size_MHz": 7.11, "highest_NQR_line_MHz": 2.11}, "O2": {"Vzz_1e21_V_per_m2": 9.82, "asymmetry": 0.51, "isotope": "17O", "quadrupole_coupling_size_MHz": 6.08, "highest_NQR_line_MHz": 1.74}, "O3": {"Vzz_1e21_V_per_m2": 10.1, "asymmetry": 0.44, "isotope": "17O", "quadrupole_coupling_size_MHz": 6.23, "highest_NQR_line_MHz": 1.8}, "O4": {"Vzz_1e21_V_per_m2": 13.5, "asymmetry": 0.45, "isotope": "17O", "quadrupole_coupling_size_MHz": 8.37, "highest_NQR_line_MHz": 2.42}, "O5": {"Vzz_1e21_V_per_m2": 10.5, "asymmetry": 0.22, "isotope": "17O", "quadrupole_coupling_size_MHz": 6.49, "highest_NQR_line_MHz": 1.93}, "O6": {"Vzz_1e21_V_per_m2": 11.2, "asymmetry": 0.2, "isotope": "17O", "quadrupole_coupling_size_MHz": 6.92, "highest_NQR_line_MHz": 2.06}, "O7": {"Vzz_1e21_V_per_m2": 9.84, "asymmetry": 0.57, "isotope": "17O", "quadrupole_coupling_size_MHz": 6.09, "highest_NQR_line_MHz": 1.73}}}, "structure": {"cell": {"a": 4.797, "b": 7.027, "c": 7.914, "alpha": 91, "beta": 92.28, "gamma": 106.51}, "sites": [["Na", "1a", 0, 0, 0], ["Ru", "1b", 0, 0, 0.5], ["Ru", "1e", 0.5, 0.5, 0], ["P", "2i", 0.0298, 0.6259, 0.7562], ["P", "2i", 0.3797, 0.7667, 0.3002], ["O", "2i", 0.1161, 0.8046, 0.6487], ["O", "2i", 0.1187, 0.3329, 0.0844], ["O", "2i", 0.1812, 0.9031, 0.2987], ["O", "2i", 0.1958, 0.5484, 0.3506], ["O", "2i", 0.2971, 0.5563, 0.7955], ["O", "2i", 0.3796, 0.1873, 0.5622], ["O", "2i", 0.4811, 0.7565, 0.12]], "relaxed_in": "r²SCAN", "starting_structure": "a calculated one from the Alexandria database"}, "ground_state": {"method": "r²SCAN", "program": "dft", "energy_above_hull_meV_per_atom": 0, "magnetic_order": "ferromagnetic"}, "notes_on_the_results": {"notes": ["At Ru1, Ru2, P1, P2, O1, O2, O3, O4, O5, O6 and O7, a coarser mesh of k-points may change the gradient by up to a quarter, or by 0.04 × 10²¹ V/m² where it is small.", "Where the asymmetry is near 1, Vzz's sign and axis say little.", "The remaining notes are on the crystal's structure and ground state.", "The crystal's relaxation began in space group P1 with 21 atoms in the primitive cell, and ended within 0.03 Å of the higher symmetry of space group P-1.", "The ground state leaves out spin–orbit coupling, which is strong on Ru, and can change or remove the moments, and with them the order and any gap."]}, "run_times": {"this_property": ["r²SCAN single point with electric field gradients, 2 runs (21 atoms, spin-polarised): 4.4 min (385 k-points) and 4.6 min (819 k-points) on 16 vCPUs."]}}